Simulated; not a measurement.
{"material": "amorphous Al₇₈P₁₂Si₁₀ oxide", "nominal_atomic_percent": {"Al": 29.21, "O": 62.55, "P": 4.49, "Si": 3.75}, "how_its_cells_were_made": "The learned potential PET-MAD-S 1.6 cooled 6 melts of about 101 atoms (starting temperature 3100 to 3700 K) at 68 to 80 K/ps, with its pressure corrected to DFT's, to 45% of their starting temperature, and then to 300 K in a few ps. VASP, in r²SCAN+rVV10 without spin, then relaxed each glass's atoms and volume at 0 K. Springs kept the hot anions from pairing. So fast a quench leaves more disorder than a real glass has, and the composition may really crystallise or unmix.", "cell": "Number 5 of 6. One cell's values scatter about the glass's.", "atoms_in_the_cell": {"Al": 29, "O": 64, "P": 5, "Si": 4}, "structure": {"method": "A learned potential's quench, last relaxed in r²SCAN+rVV10 by our DFT code.", "cubic_cell_side_angstrom": 10.462, "positions_angstrom": {"Al": [[9.67, 1.54, 10.15], [1.18, 1.8, 5.61], [8.73, 1.0, 6.87], [7.61, 0.45, 2.05], [3.55, 8.75, 3.39], [6.33, 8.29, 10.06], [3.09, 3.42, 1.89], [6.76, 8.72, 3.98], [10.34, 9.46, 6.41], [5.55, 6.28, 5.94], [8.57, 4.33, 2.86], [7.13, 1.61, 4.26], [8.81, 7.04, 8.59], [1.06, 4.72, 6.89], [0.61, 4.64, 4.16], [7.99, 3.88, 5.71], [2.74, 0.76, 3.35], [7.1, 0.88, 9.58], [1.91, 5.87, 1.96], [1.88, 0.31, 0.77], [7.21, 8.69, 7.01], [4.57, 10.22, 8.42], [8.29, 6.52, 5.33], [3.46, 2.69, 7.55], [7.26, 5.47, 0.82], [2.73, 4.8, 9.4], [5.15, 0.27, 5.75], [8.38, 7.63, 2.1], [6.11, 3.39, 2.42]], "O": [[0.16, 8.37, 5.12], [5.9, 10.05, 9.77], [9.2, 5.0, 4.71], [1.06, 6.75, 0.68], [6.63, 10.35, 4.71], [4.46, 1.22, 7.31], [1.26, 5.94, 5.7], [8.62, 3.77, 7.49], [8.85, 7.14, 6.86], [8.77, 1.09, 3.3], [3.43, 6.71, 2.28], [8.69, 5.84, 1.96], [10.3, 0.82, 6.13], [6.36, 1.56, 2.59], [0.15, 1.22, 1.37], [7.4, 9.25, 2.35], [0.75, 3.51, 5.62], [7.02, 5.31, 5.95], [2.53, 4.58, 0.63], [4.02, 3.73, 6.09], [5.41, 1.98, 5.05], [2.67, 7.91, 4.59], [6.23, 2.38, 9.52], [0.96, 1.14, 3.86], [0.77, 6.39, 3.37], [3.71, 8.67, 7.96], [2.19, 3.96, 7.96], [9.83, 8.43, 1.49], [2.78, 6.46, 8.86], [5.87, 5.43, 2.24], [5.87, 9.84, 7.16], [3.06, 0.31, 9.37], [8.55, 1.13, 8.6], [9.64, 3.31, 9.78], [8.42, 5.47, 9.43], [2.02, 1.54, 7.21], [3.9, 10.26, 4.44], [1.29, 9.2, 0.15], [4.14, 3.57, 9.1], [2.63, 9.8, 2.28], [2.01, 4.32, 3.01], [7.19, 7.29, 0.71], [8.19, 0.85, 0.48], [7.29, 3.51, 3.93], [5.23, 8.04, 3.22], [0.79, 1.07, 9.55], [10.0, 7.85, 9.52], [6.01, 4.88, 10.02], [4.8, 7.48, 9.82], [7.33, 8.03, 8.64], [6.48, 7.79, 5.66], [10.46, 5.19, 8.23], [2.91, 2.09, 4.68], [1.07, 9.57, 7.68], [8.09, 7.5, 3.88], [7.56, 3.75, 1.43], [4.68, 5.88, 4.53], [8.59, 9.71, 6.7], [4.45, 3.46, 3.4], [4.81, 6.45, 7.5], [7.88, 2.09, 5.83], [10.07, 3.32, 3.04], [4.84, 3.21, 1.01], [2.72, 1.71, 1.78]], "P": [[0.33, 8.05, 0.36], [9.26, 4.35, 8.74], [4.02, 7.29, 8.51], [4.22, 2.92, 4.82], [5.39, 3.52, 10.04]], "Si": [[10.23, 1.69, 2.88], [1.7, 0.39, 8.4], [1.24, 7.26, 4.71], [4.83, 6.4, 3.03]]}}, "density": {"method": "The volume that VASP's r²SCAN+rVV10 gave after the learned potential's quench.", "known_error": "It was 4% from the measured density (root mean square) in 45 oxide glasses and dense films.", "g_per_cm3": 3.01}, "thermal_conductivity": {"method": "Calculated by the harmonic theory of Allen and Feldman, in r²SCAN+rVV10 without spin, by our plane-wave PAW DFT code. That relaxed the cell's atoms again at its volume, to 0.003 eV/Å, and found its force constants by perturbation theory, at 500 eV and Γ. They were interpolated to 4×4×4 wavevectors, with the long-ranged forces of the Born charges. A mode's diffusivity sums its couplings to the others by the heat flux, and we gave that sum's delta function a Gaussian's standard deviation of 1.5 meV, which is four spacings of the lower half of the modes. The modes have Bose–Einstein statistics, and the structure is frozen at every temperature. Anharmonicity, the long free paths of sound waves, any electrons' heat and a film's interfaces are left out.", "known_error": "It usually reads low, and it failed its check on films. For about 55 bulk oxide glasses at room temperature, it gave a median 0.8 of the measured value, and 0.65 to 1.1 for eight in ten. About a quarter of those were measured as diffusivities, which we multiplied by our own heat capacities. For 19 oxide and nitride films the median was 0.8 too, but that range was 0.5 to 1.6, and it predicted the changes between one laboratory's films no better than assuming none. In–Zn and In–Ga–Zn oxides read 0.45 to 0.75, and no oxide of Hf or Zr could be checked. Other temperatures are nearly unchecked, and the cold values can be much lower still, as Si₃N₄'s was at 100 K.", "at_300_k_w_per_m_k": 1.27, "along_x_y_and_z_at_300_k_w_per_m_k": [1.22, 1.37, 1.21], "by_temperature_w_per_m_k": {"100 K": 0.508, "150 K": 0.784, "200 K": 0.995, "250 K": 1.15, "300 K": 1.27, "400 K": 1.41, "500 K": 1.5, "600 K": 1.56}}, "dielectric_response": {"method": "Perturbation theory in r²SCAN+rVV10 by our DFT code, on a shifted 2×2×2 mesh, with the ions' part from the harmonic modes at Γ. One soft mode can dominate that part in a cell.", "known_error": "These weren't themselves checked against measurements. In 356 oxide cells both constants were a median 2% above those of a method in VASP, whose static constant erred by about 25% against measured oxides. That one was 1.6 to 1.8 times too high for five of nine films with much La or Zr, and only 0.4 to 0.6 of the four highest measured constants, those of Nb₂O₅, SrTa₂O₆, LaLuO₃ and a bismuth borate.", "electronic_dielectric_constant": 2.65, "static_dielectric_constant": 7.88, "mean_born_charges_e": {"Al": 2.82, "O": -1.75, "P": 3.55, "Si": 3.13}}, "run_times": ["r²SCAN+rVV10 relaxation, perturbation theory with a field and Allen–Feldman sums in our DFT code (102 atoms): 372 s on 16 vCPUs (Intel Xeon)."]}